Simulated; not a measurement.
{"material": "amorphous Si₈₈La₁₂ oxynitride with 63% N", "family": "silicate glasses and oxynitrides", "design": {"base": "Si", "second": "La", "second_percent": 12, "third": null, "third_percent": 0, "fourth": null, "fourth_percent": 0, "nitrogen": 63}, "nominal_atomic_percent": {"La": 4.85, "N": 37.55, "O": 22.05, "Si": 35.55}, "method": "One cell of this glass, which learned potentials quenched from the melt and DFT then relaxed. One cell's values scatter about the glass's. Springs kept the hot anions from pairing. So fast a quench leaves more disorder than a real glass has, and the composition may really crystallise or unmix. VASP then calculated the cells in r²SCAN+rVV10 at one k-point, without spin. A cell counts as relaxed if no force is over 0.15 eV/Å. A learned potential proposes how the ions follow a strain or a field, and directions in which it slides are pinned. That can leave one cell's modulus a fifth too high. The moduli are Voigt's averages, an upper bound. Neighbours are counted within 1.32 times the cation's usual distance to its three nearest anions, and their means are over the cations. The mean bond length averages each kind of bond's median. The formation energy is from the elements' crystals and molecules, whose runs had their own cutoff and k-meshes, with no correction. ε∞ and the Born charges are plain r²SCAN's. The spectrum is VASP's r²SCAN+U, with a U of 3 eV on La's 4f shell, in Dudarev's form. It is of independent electrons on a 2×2×2 mesh, with the empty bands raised by HSE06's shift from r²SCAN+U's levels. Tauc's line is fitted where α is 30,000 to 200,000 per cm, and no gap is given where it ends well below the cells' lowest transitions. The index is at 633 nm, from ε∞ in a finite field, with that spectrum's dispersion.", "check_against_measurements": {"summary": "Against measurements on dense films and bulk glasses of oxides and oxynitrides, this method's mean error, and its root-mean-square error in a change, were: density 1% low and 5% (45 cases); Young's modulus 18% low and 21% (29 cases); index 1% high and 3% (34 cases); dielectric constant κ 3% low and 37% (76 cases); Tauc gap 13% low and 23% (31 cases, and 1 with no value). Over amorphous materials of all sorts, they were 1% high and 2% for 50 bond lengths, and 1% high and 13% for 53 coordination numbers. No formation energy or thermal conductivity was compared. Those cases had no U on La, so the Tauc gap and the index with it haven't been compared with measurements.", "properties": {"density": {"bar": "met", "least_change_taken_as_resolved": "12%"}, "Young's modulus": {"bar": "missed, with an error in a change of 21% (23% among films), against a bar of 11% and 64% for predicting no change", "least_change_taken_as_resolved": "26%"}, "refractive index": {"bar": "missed, with an error in a change of 4.1% among films, against a bar of 3.5% and 19% for predicting no change", "least_change_taken_as_resolved": "7%"}, "dielectric constant κ": {"bar": "missed, with an error in a change of 37% (45% among films), against a bar of 15% and 90% for predicting no change", "least_change_taken_as_resolved": "57%"}, "Tauc gap": {"bar": "missed, with an error in a change of 23%, against a bar of 9% and 39% for predicting no change", "least_change_taken_as_resolved": "26%"}, "mean bond length": {"bar": "missed, with an error in a change of 2.7% among films, against a bar of 2% and 22% for predicting no change", "least_change_taken_as_resolved": "4%"}, "mean coordination number": {"bar": "missed, with an error in a change of 13% (15% among films), against a bar of 10% and 69% for predicting no change", "least_change_taken_as_resolved": "17%"}}}, "atoms_in_the_cell": {"La": 5, "N": 39, "O": 23, "Si": 37}, "density_g_per_cm3": 3.158, "youngs_modulus_gpa": 135.703, "mean_coordination": 4.31, "mean_bond_length_angstrom": 1.88, "formation_energy_ev_per_atom": -1.792, "static_dielectric_constant": 8.136, "refractive_index": 1.858, "tauc_gap_ev": 4.487, "bulk_modulus_gpa": 98.51, "shear_modulus_gpa": 53.409, "electronic_dielectric_constant": 3.36, "hse06_gap_between_levels_at_gamma_ev": 4.236, "failures": [], "structure_from_the_learned_potential": {"cubic_cell_side_angstrom": 11.17, "positions_angstrom": {"La": [[8.164, 5.305, 7.117], [6.143, 0.06, 1.788], [2.295, 2.426, 1.218], [9.174, 1.732, 8.195], [2.973, 6.921, 4.755]], "N": [[9.004, 11.007, 1.356], [3.892, 6.925, 2.445], [9.605, 0.092, 9.754], [2.753, 5.415, 6.559], [4.333, 4.153, 1.481], [0.09, 1.457, 0.625], [10.079, 8.624, 6.14], [5.8, 8.455, 9.006], [9.1, 8.102, 2.011], [7.551, 11.061, 3.66], [4.759, 9.318, 0.735], [0.246, 6.823, 0.834], [4.317, 9.581, 3.583], [2.762, 10.991, 1.578], [6.589, 4.299, 10.886], [3.253, 7.264, 8.622], [1.691, 10.043, 4.083], [10.336, 8.994, 10.9], [7.404, 9.018, 0.317], [2.314, 8.591, 10.963], [3.703, 2.579, 5.846], [1.127, 7.56, 6.581], [1.289, 1.486, 4.879], [6.959, 2.528, 8.962], [4.954, 6.632, 10.998], [4.402, 8.355, 6.207], [2.649, 5.863, 0.021], [0.526, 4.128, 0.448], [8.612, 8.989, 8.551], [7.499, 7.554, 6.816], [0.155, 7.623, 3.739], [4.596, 1.237, 8.111], [5.543, 11.151, 5.699], [9.631, 1.646, 3.595], [0.985, 5.577, 9.04], [9.944, 5.894, 5.483], [3.203, 10.968, 5.966], [9.071, 2.473, 10.902], [7.481, 6.305, 9.3]], "O": [[9.999, 2.228, 5.89], [8.101, 10.413, 6.304], [4.51, 3.871, 7.999], [7.491, 1.705, 5.66], [10.099, 4.16, 7.758], [0.603, 9.304, 1.767], [11.085, 3.78, 4.128], [0.607, 10.568, 6.577], [4.488, 2.696, 10.349], [7.324, 6.316, 0.953], [3.587, 1.056, 3.593], [0.142, 9.237, 8.618], [5.783, 10.832, 10.079], [10.239, 10.23, 3.693], [0.063, 2.78, 9.401], [6.353, 8.191, 2.651], [6.459, 2.133, 0.678], [3.272, 0.067, 10.343], [9.769, 5.551, 2.749], [8.454, 3.959, 4.572], [1.704, 3.314, 7.606], [2.44, 3.403, 3.365], [3.828, 9.879, 8.348]], "Si": [[5.957, 9.238, 10.553], [3.357, 7.143, 10.339], [9.927, 9.643, 9.403], [3.992, 5.779, 1.148], [5.334, 3.431, 0.418], [10.825, 7.273, 5.419], [0.353, 9.314, 3.346], [8.694, 2.372, 4.837], [9.786, 0.812, 0.122], [7.462, 2.879, 10.578], [10.801, 2.897, 11.01], [3.154, 10.023, 0.3], [0.678, 8.43, 0.389], [2.796, 2.284, 4.407], [7.324, 7.79, 8.535], [0.43, 4.038, 8.394], [6.567, 5.965, 10.675], [9.077, 9.35, 0.797], [4.744, 8.364, 2.323], [8.545, 8.893, 6.806], [7.482, 7.752, 1.584], [1.986, 6.408, 7.766], [11.012, 2.222, 4.547], [9.854, 4.852, 4.209], [10.418, 6.955, 2.264], [0.294, 9.032, 7.048], [3.165, 3.829, 7.001], [4.308, 1.025, 6.43], [7.155, 0.092, 5.287], [4.393, 11.122, 9.183], [1.622, 11.071, 5.453], [4.379, 8.405, 7.928], [9.142, 0.088, 3.085], [5.232, 2.662, 8.843], [4.441, 9.837, 5.387], [1.003, 5.578, 10.985], [3.028, 10.69, 3.156]]}}, "structure_relaxed_by_dft": {"cubic_cell_side_angstrom": 11.166, "positions_angstrom": {"La": [[8.163, 5.307, 7.114], [6.18, 0.03, 1.789], [2.279, 2.395, 1.201], [9.154, 1.74, 8.184], [2.964, 6.929, 4.727]], "N": [[8.992, 11.012, 1.364], [3.884, 6.92, 2.443], [9.591, 0.096, 9.741], [2.747, 5.418, 6.543], [4.322, 4.144, 1.489], [0.086, 1.454, 0.616], [10.077, 8.621, 6.149], [5.794, 8.444, 9.014], [9.097, 8.097, 2.009], [7.567, 11.055, 3.68], [4.752, 9.304, 0.732], [0.241, 6.828, 0.839], [4.328, 9.581, 3.574], [2.759, 10.99, 1.573], [6.595, 4.295, 10.911], [3.255, 7.257, 8.612], [1.705, 10.031, 4.084], [10.338, 9.014, 10.906], [7.398, 9.03, 0.326], [2.31, 8.584, 10.954], [3.71, 2.586, 5.831], [1.124, 7.555, 6.585], [1.305, 1.48, 4.862], [6.949, 2.544, 8.957], [4.942, 6.597, 10.988], [4.406, 8.35, 6.203], [2.634, 5.855, 0.021], [0.51, 4.13, 0.458], [8.623, 8.958, 8.555], [7.479, 7.566, 6.81], [0.149, 7.622, 3.739], [4.583, 1.244, 8.106], [5.555, 11.148, 5.706], [9.646, 1.656, 3.593], [0.99, 5.569, 9.033], [9.941, 5.898, 5.499], [3.214, 10.968, 5.95], [9.06, 2.464, 10.901], [7.473, 6.295, 9.291]], "O": [[10.012, 2.217, 5.902], [8.121, 10.43, 6.333], [4.501, 3.879, 7.988], [7.497, 1.717, 5.673], [10.081, 4.147, 7.768], [0.61, 9.304, 1.77], [11.1, 3.796, 4.16], [0.605, 10.57, 6.573], [4.474, 2.708, 10.338], [7.327, 6.32, 0.944], [3.594, 1.062, 3.571], [0.144, 9.241, 8.621], [5.769, 10.833, 10.069], [10.243, 10.227, 3.695], [0.066, 2.781, 9.404], [6.344, 8.181, 2.645], [6.434, 2.111, 0.674], [3.257, 0.071, 10.337], [9.762, 5.55, 2.759], [8.459, 3.96, 4.583], [1.698, 3.312, 7.594], [2.435, 3.403, 3.344], [3.822, 9.875, 8.342]], "Si": [[5.95, 9.242, 10.55], [3.353, 7.126, 10.326], [9.922, 9.642, 9.403], [3.98, 5.765, 1.144], [5.325, 3.432, 0.422], [10.825, 7.276, 5.425], [0.363, 9.311, 3.349], [8.707, 2.371, 4.843], [9.782, 0.805, 0.115], [7.454, 2.879, 10.576], [10.788, 2.9, 11.012], [3.148, 10.019, 0.296], [0.679, 8.433, 0.389], [2.805, 2.288, 4.389], [7.317, 7.783, 8.531], [0.428, 4.038, 8.393], [6.564, 5.958, 10.67], [9.078, 9.353, 0.806], [4.734, 8.362, 2.315], [8.544, 8.891, 6.809], [7.484, 7.752, 1.582], [1.987, 6.408, 7.754], [11.03, 2.228, 4.548], [9.859, 4.857, 4.223], [10.416, 6.953, 2.27], [0.299, 9.032, 7.052], [3.161, 3.831, 6.986], [4.313, 1.029, 6.422], [7.167, 0.095, 5.304], [4.377, 11.126, 9.173], [1.628, 11.064, 5.453], [4.38, 8.4, 7.923], [9.152, 0.097, 3.093], [5.222, 2.668, 8.833], [4.454, 9.832, 5.386], [0.987, 5.575, 10.987], [3.038, 10.689, 3.151]]}}, "run_times": ["melt and quench on the learned potential PET-MAD-S 1.6 (with VASP's single points, to correct its pressure), 6 runs (99 to 104 atoms): 4,505 to 8,112 s each on 4 vCPUs (AMD EPYC, Intel Xeon).", "r²SCAN+rVV10 relaxation in VASP, 6 runs (99 to 104 atoms): 297 to 1,021 s each on 16 vCPUs (AMD EPYC, Intel Xeon).", "r²SCAN response to a field in VASP, 4 runs (99 to 104 atoms): 1,729 to 2,339 s each on 16 vCPUs (AMD EPYC).", "r²SCAN+rVV10 force constants in VASP, 4 runs (99 to 104 atoms): 442 to 887 s each on 16 vCPUs (AMD EPYC).", "r²SCAN+rVV10 elastic constants in VASP, 6 runs (99 to 104 atoms): 739 to 1,247 s each on 16 vCPUs (AMD EPYC, Intel Xeon).", "HSE06 levels in VASP, 4 runs (99 to 104 atoms): 164 to 393 s each on 16 vCPUs (AMD EPYC, Intel Xeon).", "r²SCAN+U levels in VASP, 4 runs (99 to 104 atoms): 147 to 315 s each on 4 vCPUs (AMD EPYC).", "r²SCAN+U optical spectrum in VASP, 4 runs (99 to 104 atoms): 447 to 1,558 s each on 16 vCPUs (AMD EPYC)."]}